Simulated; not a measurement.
{"formula": "PtP2O6", "space_group": "Pmna", "property": "electronic permittivity and Born charges", "method": {"name": "HSE06 perturbation theory, with the ions held, on the structure from r²SCAN", "program": "dft", "known_error": "In our tests of HSE06 on 19 crystals without moments, the electronic permittivity was typically 2% from the measured one, and at worst 35% too low."}, "notes": ["The indices and the reflectance, at normal incidence, hold well below the gap and above the vibrations, and the polarisability is by Clausius and Mossotti's relation. A single permittivity is a mean over directions, and the single index and the reflectance follow from the mean electronic permittivity. The principal indices are listed lowest first, and the birefringence is their spread.", "Tensors have x along a and y in the plane of a and b, and a Born tensor is that of the atom at its site's listed position, with a row for each direction of the field. An element's sites are numbered in the structure's order.", "The structure's stability wasn't tested in HSE06.", "The values leave out spin–orbit coupling.", "The remaining notes are on the crystal's structure and ground state.", "In our tests on compounds of Rh, Ir, Pd, Pt or Au with oxygen or a halogen, the gap in r²SCAN was typically 30 to 50% narrower than HSE06's, which may itself be too wide.", "With spin–orbit coupling a gap in r²SCAN is usually too narrow, so it needn't be nearer the real one than the gap without."], "values": {"electronic_permittivity": 2.87, "refractive_index": 1.69, "principal_refractive_indices": [1.592, 1.727, 1.756], "birefringence": 0.164, "reflectance_below_the_gap": 0.066, "electronic_polarisability_Å3_per_formula_unit": 11.2, "electronic_permittivity_tensor": [[3.08, 0, 0], [0, 2.98, 0], [0, 0, 2.53]], "born_charges_e": [{"site": "Pt", "mean": 1.66, "tensor": [[2.42, 0, 0], [0, 2.07, -0.92], [0, -0.65, 0.5]]}, {"site": "P", "mean": 3.95, "tensor": [[4.49, 0, 0], [0, 3.75, 1.14], [0, -0.63, 3.62]]}, {"site": "O1", "mean": -1.86, "tensor": [[-2.27, 0, -1.18], [0, -1.13, 0], [-1.19, 0, -2.2]]}, {"site": "O2", "mean": -1.46, "tensor": [[-1.71, -1.01, -0.1], [-0.88, -1.82, -0.31], [0.15, 0.09, -0.84]]}]}, "structure": {"cell": {"a": 12.47, "b": 4.584, "c": 4.286}, "sites": [["Pt", "2a", 0, 0, 0], ["P", "4f", 0.1723, 0.5, 0], ["O", "4g", 0.25, 0.3531, 0.25], ["O", "8i", 0.114, 0.264, 0.8277]], "relaxed_in": "r²SCAN", "starting_structure": "a guess, made by putting other elements into another crystal's structure, and relaxing or resizing it with learned potentials"}, "ground_state": {"method": "r²SCAN", "program": "dft", "energy_above_hull_meV_per_atom": 0, "magnetic_order": "none"}, "run_times": {"this_property": ["HSE06 single point (18 atoms, 12 k-points): 12 s on 16 vCPUs (AMD EPYC).", "HSE06 DFPT permittivity and Born charges with their ground state (18 atoms, 12 k-points, further k-points of its own for the field's response): 38 s on 16 vCPUs (AMD EPYC).", "Together these used 13 vCPU-minutes."]}}